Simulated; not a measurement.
{"material": "amorphous Si₈₅Mg₁₅ oxide", "family": "silicate, aluminate and oxynitride glasses", "design": {"Al": 0, "Mg": 15, "Sr": 0, "La": 0, "Y": 0, "Sc": 0, "Ta": 0, "Ti": 0, "nitrogen": 0}, "nominal_atomic_percent": {"Si": 29.82, "Mg": 5.26, "O": 64.91}, "method": "A learned potential (a NEP fitted to r²SCAN) cooled 16 melts of about 399 atoms from 4110 K at 7 K/ps in LAMMPS. Anions were kept from pairing in the melts, and any percentage of N in the name is of the anions. The densities and neighbours are the potential's, at 300 K, over the 16 that stayed amorphous. The mean coordination counts the anions around a cation, which lie within 2.7 Å of Mg and 2.1 Å of Si. The neighbours are counted in the same way. The rest are means over small cells, which the potential quenched faster. r²SCAN in the DFT code relaxed the atoms without spin, in a cell whose volume the potential had set, and HSE06 was run on the result. A gap lies between a cell's highest filled and lowest empty levels at Γ, so tail and defect states count. The formation energy is from the elements' crystals and O₂ and N₂ molecules, with no correction. The quench is many orders of magnitude faster than any real melt's, and the glass has no hydrogen or pores, so a deposited film may be denser or lighter. This composition may crystallise or unmix when it is really melted.", "check_against_measurements": {"summary": "This method's density was compared with 56 measurements on bulk silicate, aluminate and oxynitride glasses, of which 23 were new after the potential's last refit. It was 4% low on average and 11% low at worst, in the only glass with Ta, and a change between two glasses was off by 3.7% (root mean square). Only one glass had Ti, and every one with nitrogen also had Mg, Sr, Sc, Y or La. The number density is the same quantity over the known mean mass, so it has the same errors. No deposited film was compared, and nor was any gap, formation energy or coordination number.", "properties": {"density": {"bar": "met", "least_change_taken_as_resolved": "8%"}, "number density": {"bar": "met", "least_change_taken_as_resolved": "8%"}}}, "density_g_per_cm3": {"mean": 2.268, "standard_error": 0.01}, "atoms_per_nm3": {"mean": 68.141, "standard_error": 0.291}, "mean_coordination": {"mean": 4.079, "standard_error": 0.007}, "formation_energy_ev_per_atom": {"mean": -2.9, "standard_error": 0.004}, "r2scan_gap_ev": {"mean": 4.718, "standard_error": 0.145}, "hse06_gap_ev": {"mean": 5.798, "standard_error": 0.15}, "each_glass_density_g_per_cm3": [2.334, 2.3, 2.238, 2.293, 2.22, 2.238, 2.286, 2.252, 2.313, 2.249, 2.314, 2.278, 2.204, 2.28, 2.273, 2.213], "neighbours": {"Mg": {"O": {"number": 4.506, "distance_angstrom": 2.079}}, "Si": {"O": {"number": 4.003, "distance_angstrom": 1.626}}}, "small_cells": {"asked": 6, "relaxed": 6, "with_hse06": 6, "whose_relaxation_ended_early": 0, "with_crystalline_order": 0}, "run_times": ["a learned potential's quench at 7 K/ps in LAMMPS, 4 melts to a run, 4 runs (399 atoms): 3,526 to 4,240 s each on 4 vCPUs (AMD EPYC, Intel Xeon).", "a learned potential's quench of 6 small cells in LAMMPS (80 atoms): 248 s on 4 vCPUs (AMD EPYC).", "r²SCAN relaxation, 6 runs (80 to 82 atoms): 22 to 57 s each on 16 vCPUs (AMD EPYC).", "r²SCAN single point, 6 runs (80 to 82 atoms): 6 to 34 s each on 16 vCPUs (AMD EPYC, Intel Xeon).", "HSE06 single point, 6 runs (80 to 82 atoms): 16 to 47 s each on 16 vCPUs (AMD EPYC, Intel Xeon)."]}